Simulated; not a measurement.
{"formula": "CrRhZnGa", "space_group": "F-43m", "property": "relaxed structure and formation energy", "method": {"name": "r²SCAN", "program": "dft", "known_error": "On magnetic metals in our tests, it missed measured formation enthalpies by 0.08 eV per atom and volumes by 2% on average. Its competing phases and elements may have used any of our builds. Put on one zero, their energies agreed within 0.13 meV per atom in nine of ten, but about one magnetic run in fifty ended in another state."}, "notes": ["A learned potential took the relaxation's first steps, and DFT finished it. No distortion of lower symmetry was looked for, except any that an order of spins or orbitals brings, so the crystal may be unstable against one.", "The hull is built from a list of measured and predicted phases of these elements, in the same method. Most of those were relaxed by a learned potential and then loosely by DFT, which in a few left the potential's cell as it was.", "In our tests the cohesive energies of 22 transition metals missed by 0.4 eV per atom on average, and a compound carries its elements' errors in proportion.", "The states at the Fermi level are averaged over about 0.1 eV.", "Our list of phases has no other structure of this formula, so none was compared.", "r²SCAN puts the magnetic metals Cr, Fe and Co too low in energy beside many of their compounds, so one that has been made can seem unstable, most of all where that element is among its competing phases. In our tests, the formation energies of CoSb, Co₂P, Zr₂Co, HfCo₂, FeGe, FeSi and Cr₃Si lay about 0.1 to 0.2 eV per atom above measured ones, but those of Pt's alloys with Cr or Fe (CrPt₃, FePt, FePt₃ and Fe₃Pt) lay about as far below.", "r²SCAN can give a metal moments that are too large, or that the real one lacks, and can choose the wrong order."], "structure": {"cell": {"a": 6.03}, "sites": [["Cr", "4a", 0, 0, 0], ["Rh", "4b", 0.5, 0.5, 0.5], ["Zn", "4c", 0.25, 0.25, 0.25], ["Ga", "4d", 0.75, 0.75, 0.75]], "relaxed_in": "r²SCAN", "before_relaxation": {"source": "a calculated one from the Open Quantum Materials Database", "space_group": "F-43m", "cell": {"a": 6.067}, "sites": [["Cr", "4a", 0, 0, 0], ["Rh", "4b", 0.5, 0.5, 0.5], ["Zn", "4c", 0.25, 0.25, 0.25], ["Ga", "4d", 0.75, 0.75, 0.75]]}}, "values": {"formation_energy_eV_per_atom": -0.382, "energy_above_hull_meV_per_atom": 35, "cohesive_energy_eV_per_atom": 3.69, "band_gap_eV": 0.0, "states_at_fermi_level_per_eV_per_atom": 0.31, "unenhanced_sommerfeld_coefficient_mJ_per_K2_per_mol_of_atoms": 0.73, "density_g_per_cm3": 8.79, "volume_Å3_per_atom": 13.7, "magnetic_order": "ferromagnetic", "kind_of_order_is_decided_in_this_method": true, "net_moment_μB_per_formula_unit": 3.31, "dimensions_of_bonding": 3, "is_polar": false, "nearest_neighbours_Å": {"Cr–Zn": 2.61, "Rh–Ga": 2.61, "Rh–Zn": 2.61}, "neighbours": {"Cr": "4 Zn at 2.61 Å, 4 Ga at 2.61 Å and 6 Rh at 3.01 Å", "Rh": "4 Zn at 2.61 Å, 4 Ga at 2.61 Å and 6 Cr at 3.01 Å", "Zn": "4 Cr at 2.61 Å, 4 Rh at 2.61 Å and 6 Ga at 3.01 Å", "Ga": "4 Rh at 2.61 Å, 4 Cr at 2.61 Å and 6 Zn at 3.01 Å"}, "lowest_mixture_of_other_formulas": [{"formula": "Rh4ZnGa3", "space_group": "R-3m", "share_of_atoms": 0.447, "formation_energy_eV_per_atom": -0.732, "structure_is_by_analogy": true}, {"formula": "CrZn2", "space_group": "P6_3/mmc", "share_of_atoms": 0.291, "formation_energy_eV_per_atom": -0.114, "structure_is_by_analogy": true}, {"formula": "Cr4Ga", "space_group": "I4/m", "share_of_atoms": 0.191, "formation_energy_eV_per_atom": -0.062, "structure_is_from": "Alexandria"}, {"formula": "Rh3Ga5", "space_group": "P-1", "share_of_atoms": 0.071, "formation_energy_eV_per_atom": -0.633, "structure_is_from": "the Materials Project"}], "energy_above_that_mixture_meV_per_atom": 35}, "notes_on_the_results": {"notes": ["The formation energy is relative to antiferromagnetic bcc Cr, fcc Rh, hcp Zn and α-Ga."]}, "run_times": {"relaxation_and_ground_state": ["The learned potential PET-OMat, first guess at the structure, which DFT may not use (4 atoms): 9 s on 4 vCPUs (AMD EPYC).", "r²SCAN single point, 5 runs (spin-polarised): from 4 s (4 atoms, 1,024 k-points, light settings) to 10 s (8 atoms, 512 k-points, light settings) on 4 vCPUs (AMD EPYC), summing to 34 s.", "r²SCAN single point, 4 runs (spin-polarised): from 11 s (16 atoms, 256 k-points, light settings) to 33 s (16 atoms, 1,024 k-points) on 16 vCPUs, summing to 74 s.", "r²SCAN relaxation (4 atoms, 9×9×9 k-mesh, spin-polarised, 5 steps): 10 s on 4 vCPUs (AMD EPYC).", "r²SCAN relaxation, 3 runs (spin-polarised, 5 steps): from 10 s (8 atoms, 392 k-points) to 13 s (4 atoms, 16×16×16 k-mesh) on 16 vCPUs, summing to 33 s.", "r²SCAN single point with band energies (4 atoms, 16×16×16 k-mesh, bands at 145 k-points, spin-polarised): 21 s on 4 vCPUs (AMD EPYC).", "Together these used 33 vCPU-minutes."]}}